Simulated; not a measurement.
{"formula": "La5RhIn2", "space_group": "Pbam", "property": "plasma frequency and Fermi velocity", "method": {"name": "r²SCAN", "program": "The DFT code and BoltzTraP2 26.3.1", "known_error": "In our tests on 28 metals, its plasma frequencies missed the measured ones by 13% in the median and were mostly too high, most of all in the magnets Fe and FeSn, at 1.7 and 2.6 times the measured."}, "notes": ["BoltzTraP2 interpolated the bands from 520 irreducible k-points. The sums over the Fermi surface are at 300 K, without spin–orbit coupling. The plasma frequency is Drude's, unscreened. All electrons are taken to have one mean free path λ, which isn't calculated. Correlations that make electrons heavier are left out."], "values": {"plasma_frequency_eV": 1.92, "rms_fermi_velocity_1e5_m_per_s": 2.22, "resistivity_times_mean_free_path_1e-16_ohm_m2": 31.4, "lowest_plasma_frequency_eV": 1.89, "highest_plasma_frequency_eV": 1.94, "resistivity_times_mean_free_path_along_best_axis_1e-16_ohm_m2": 30.4, "resistivity_times_mean_free_path_along_worst_axis_1e-16_ohm_m2": 32.2}, "structure": {"cell": {"a": 8.217, "b": 12.659, "c": 4.96}, "sites": [["La", "2a", 0, 0, 0], ["La", "4g", 0.1301, 0.3016, 0], ["La", "4h", 0.1869, 0.5719, 0.5], ["Rh", "2c", 0, 0.5, 0], ["In", "4h", 0.0808, 0.8321, 0.5]], "relaxed_in": "r²SCAN", "starting_structure": "a calculated one from the Alexandria database"}, "ground_state": {"method": "r²SCAN", "program": "dft", "energy_above_hull_meV_per_atom": 9, "magnetic_order": "none"}, "notes_on_the_results": {"notes": ["The plasma frequency is 1.94 eV along a, 1.92 along b and 1.89 along c, with a root mean square of 1.92. On their own k-mesh, these sums have 0.92 states per eV and atom at the Fermi level.", "The resistivity times λ is 30.4 × 10⁻¹⁶ Ω m² along c, 31.8 along b and 32.2 along a, with a harmonic mean of 31.4."]}, "run_times": {"this_property": ["r²SCAN single point with band energies, 7 runs (16 atoms, 96 k-points): from 16 s (bands at 36 k-points) to 75 s (bands at 320 k-points) on 16 vCPUs (AMD EPYC), summing to 5.8 min.", "BoltzTraP2, band interpolation and Boltzmann transport, 4 runs (16 atoms): from 3 s (11 bands, 36 irreducible k-points) to 4 s (12 bands, 520 irreducible k-points) on 4 vCPUs (AMD EPYC), summing to 13 s.", "Together these used 94 vCPU-minutes."]}}